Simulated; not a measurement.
{"formula": "Rb2UO2Cl4", "space_group": "C2/m", "property": "Bader charges", "method": {"name": "r²SCAN+rVV10, with Bader's analysis of the density", "program": "our DFT code", "known_error": "In our tests on over 100 crystals, our DFT code's and VASP's mean charges of an element differed by 0.01 e in the median, and by about 0.3 e at most, in perchlorates, where our DFT code's match a calculation with all the electrons."}, "notes": ["A Bader charge is not an oxidation state: in a salt it's usually smaller, and in an alloy it also counts how the atoms share the space.", "Our own script averages the atoms' charges, and gives any maximum of the density on a bond between two like atoms of a non-metal or metalloid to those atoms.", "The values leave out spin–orbit coupling.", "The remaining notes are on the crystal's structure and ground state.", "Where empty 5f levels set the gap, that in r²SCAN+rVV10 can be far narrower than a hybrid functional's, and we haven't tested it against measurement.", "With spin–orbit coupling a gap in r²SCAN+rVV10 is usually too narrow, so it needn't be nearer the real one than the gap without."], "structure": {"cell": {"a": 11.343, "b": 7.479, "c": 5.557, "beta": 100.81}, "sites": [["Rb", "4i", 0.3344, 0, 0.681], ["U", "2a", 0, 0, 0], ["O", "4i", 0.1239, 0, 0.2501], ["Cl", "8j", 0.1058, 0.2597, 0.7892]], "relaxed_in": "r²SCAN+rVV10", "starting_structure": "a calculated one, made by putting other elements into a structure from the Materials Project or the Crystallography Open Database and relaxing it with the learned potential PET-OMat"}, "values": {"mean_charges_e": {"Rb": 0.88, "U": 2.87, "O": -0.94, "Cl": -0.69}, "mean_basin_volumes_Å3": {"Rb": 27.2, "U": 16.1, "O": 18.1, "Cl": 31.2}}, "ground_state": {"method": "r²SCAN+rVV10", "program": "our DFT code", "energy_above_hull_meV_per_atom": 0, "magnetic_order": "none"}, "run_times": {"this_property": ["Our DFT code, r²SCAN+rVV10 single point with Bader charges (9 atoms, 192 k-points): 11 s on 16 vCPUs (Intel Xeon)."]}}